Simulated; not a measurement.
{"formula": "MoRh2Pt2", "space_group": "C2/m", "property": "electric field gradients and quadrupole couplings", "method": {"name": "r²SCAN", "program": "dft", "known_error": "These runs use's own PAW data, which differ from the ground state's."}, "notes": ["The gradients are for atoms at rest. Vzz is the tensor's principal value of largest size. A coupling is the size of eQVzz/h, for the isotope's tabulated quadrupole moment Q (Stone, IAEA, INDC(NDS)-0833, 2021).", "Spin–orbit coupling is left out, which can move the gradients at and beside Pt. In our tests it moved some heavy elements' by next to nothing, and Bi's in Bi₂Se₃ by over half.", "We haven't compared a gradient at Pt with measurement, so the known error doesn't cover it."], "caution": "Some of these results are doubtful; see the notes after them.", "structure": {"cell": {"a": 8.659, "b": 3.863, "c": 6.134, "beta": 134.6}, "sites": [["Mo", "2a", 0, 0, 0], ["Rh", "4i", 0.3927, 0, 0.1871], ["Pt", "4i", 0.2032, 0, 0.6026]], "relaxed_in": "r²SCAN", "starting_structure": "a calculated one from the Alexandria database"}, "values": {"sites": {"Mo": {"Vzz_1e21_V_per_m2": 0.96, "asymmetry": 0.85, "isotope": "95Mo", "quadrupole_coupling_size_MHz": 0.509, "highest_NQR_line_MHz": 0.138}, "Rh": {"Vzz_1e21_V_per_m2": -2.85, "asymmetry": 0.26}, "Pt": {"Vzz_1e21_V_per_m2": -3.31, "asymmetry": 0.03, "Vzz_axis": "at 40° to its shortest bond (to Rh)"}}}, "ground_state": {"method": "r²SCAN", "program": "dft", "energy_above_hull_meV_per_atom": 51, "magnetic_order": "none"}, "notes_on_the_results": {"notes": ["By Löwdin's projections in the DFT code, Pt's d orbitals hold 8.86 electrons, and dxy + dx²−y² − (dxz + dyz)/2 − dz² is −0.01, with z along the axis of Vzz. These counts move charge from anions to cations, so they compare only between sites with like neighbours, and to about 0.03 electron. A positive imbalance makes Vzz more positive, but uneven p orbitals, which aren't counted, often outweigh it.", "The gradient at Pt is what is left of large parts that cancel.", "At Mo and Rh, a coarser mesh of k-points may change the gradient by up to a quarter, or by 0.04 × 10²¹ V/m² where it is small.", "Where the asymmetry is near 1, Vzz's sign and axis say little."]}, "run_times": {"this_property": ["r²SCAN single point with electric field gradients (5 atoms, 5,625 k-points): 20 s on 16 vCPUs (Intel Xeon).", "r²SCAN single point with electric field gradients on a coarser k-mesh as a check (5 atoms, 2,592 k-points): 30 s on 4 vCPUs (Intel Xeon).", "r²SCAN single point (5 atoms, 1,215 k-points): 23 s on 4 vCPUs (AMD EPYC).", "Together these used 8.9 vCPU-minutes."]}}